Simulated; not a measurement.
{"formula": "WNiIr2", "space_group": "I4/mmm", "property": "magnetic moments under pressure", "method": {"name": "r²SCAN, from cells of slightly less and more volume with the shape and atoms relaxed, at 0 K", "program": "dft", "known_error": "In our tests of r²SCAN on three strongly magnetic metals, the net moment's fall with pressure was within 12% of the measured one in two of them, but three times too small in YFe₂, and in 29 crystals whose d ln m/d ln V was 1 or more, another meta-GGA found no magnetic order in half, and typically differed by a factor of two in the rest."}, "notes": ["The values leave out spin–orbit coupling."], "caution": "The crystal's structure or ground state is in some doubt; see the notes after the results.", "structure": {"cell": {"a": 3.855, "c": 7.38}, "sites": [["W", "2a", 0, 0, 0], ["Ni", "2b", 0, 0, 0.5], ["Ir", "4d", 0, 0.5, 0.25]], "relaxed_in": "r²SCAN", "starting_structure": "a calculated one from the Alexandria database"}, "values": {"log_moment_slope_with_log_volume": null, "hydrostatic_bulk_modulus_GPa": 333}, "ground_state": {"method": "r²SCAN", "program": "dft", "energy_above_hull_meV_per_atom": 48, "magnetic_order": "ferromagnetic", "kind_of_order_is_decided_in_this_method": false}, "notes_on_the_results": {"notes": ["With 0.5% less and more volume (steps of 0.005 in ln V), and the shape and atoms relaxed, in the same magnetic order, the pressure changes by +1.683 and −1.643 GPa, which is a bulk modulus of 333 GPa. Each 1% of volume changes a by 0.37% and c by 0.26%.", "The usual steps of 2%, with a looser tolerance on the forces, were set aside, since a cell's spin density had fallen by over half, or doubled. That may be the crystal's own response, in which case these results hold only for small changes of volume, or it may be numerical, as where a run ends in a higher electronic state.", "The three cells that give the values were all relaxed in the DFT code. The run times, inputs and messages also cover those of the larger steps.", "The remaining notes are on the crystal's structure and ground state.", "The crystal lies 48 meV per atom above another structure of this formula, one from our own calculations in space group Pmmn.", "The magnetic order is undecided, since the lowest states are too close to rank with confidence. DFT often gives a metal weak moments that the real one lacks, so this one's may not be real.", "The moments vanish in a run with spin–orbit coupling, so the magnetic order that is given may exist only without it."]}, "run_times": {"this_property": ["r²SCAN relaxation in a fixed cell, 6 runs (4 atoms, 3,888 k-points, spin-polarised, 1 step): 9 to 34 s each on 16 vCPUs, summing to 84 s.", "r²SCAN relaxation in a fixed cell, 3 runs (4 atoms, 3,888 k-points, spin-polarised, 1 step): 34 to 68 s each on 4 vCPUs (Intel Xeon), summing to 2.8 min.", "Together these used 34 vCPU-minutes."]}}